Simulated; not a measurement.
{"formula": "Tl3BiF6", "space_group": "C2/m", "property": "relaxed structure and formation energy", "method": {"name": "r²SCAN", "program": "dft", "known_error": "On oxides and halides in our tests, it missed measured formation enthalpies by 0.07 eV per atom and volumes by 1% on average. Its competing phases and elements may have used any of our builds. Put on one zero, their energies agreed within 0.13 meV per atom in nine of ten, but about one magnetic run in fifty ended in another state."}, "notes": ["A learned potential took the relaxation's first steps, and DFT finished it. No distortion of lower symmetry was looked for, except any that an order of spins or orbitals brings, so the crystal may be unstable against one.", "The values with spin–orbit coupling rest on a further run, with no atom moved. All the others leave it out. In our tests on four compounds of Pb, formation energies lay 0.12 eV per atom below measured enthalpies on average without the coupling, and 0.03 below with it.", "The hull is built from a list of measured and predicted phases of these elements, in the same method. Most of those were relaxed by a learned potential and then loosely by DFT, which in a few left the potential's cell as it was.", "Without spin–orbit coupling, which lowers free atoms of Tl, Pb, Bi and Po, the cohesive energy is too high.", "A label such as Tl1 counts that element's sites, in the structure's order.", "The formation energy is relative to hcp Tl, rhombohedral Bi and F₂ molecules.", "Without spin–orbit coupling, the gap in r²SCAN of a compound of Pb, Bi or Po can be far wider than the real one, as it is in PbTe and Bi₂Te₃.", "With spin–orbit coupling a gap in r²SCAN is usually too narrow, so it needn't be nearer the real one than the gap without."], "values": {"formation_energy_eV_per_atom": -2.141, "energy_above_hull_meV_per_atom": 49, "cohesive_energy_eV_per_atom": 3.52, "band_gap_eV": 3.15, "gap_is_direct": false, "least_direct_gap_eV": 3.74, "density_g_per_cm3": 7.31, "volume_Å3_per_atom": 21.26, "magnetic_order": "none", "formation_energy_with_spin_orbit_eV_per_atom": -2.025, "band_gap_with_spin_orbit_eV": 2.91, "least_direct_gap_with_spin_orbit_eV": 3.37, "dimensions_of_bonding": 3, "is_polar": false, "nearest_neighbours_Å": {"Bi–F": 2.26, "Tl–F": 2.7}, "neighbours": {"Tl1": "6 F (4 at 2.73 and 2 at 2.74 Å) [TlF₆ octahedron, angles 76 to 104°]", "Tl2": "5 F (2 at 2.70, 1 at 2.83 and 2 at 2.84 Å)", "Bi": "6 F (2 at 2.26 and 4 at 2.28 Å) [BiF₆ octahedron]", "F1": "1 Bi at 2.26 Å and 2 Tl at 2.74 and 2.83 Å", "F2": "1 Bi at 2.28 Å and 3 Tl (1 at 2.70, 1 at 2.73 and 1 at 2.84 Å)"}, "shortest_distances_of_other_pairs_Å": {"Tl–Bi": 3.97}, "lowest_mixture_of_other_formulas": [{"formula": "TlBiF4", "space_group": "P2_1/c", "share_of_atoms": 0.6, "formation_energy_eV_per_atom": -2.395, "structure_is_by_analogy": true}, {"formula": "TlF", "space_group": "Pbcm", "share_of_atoms": 0.4, "formation_energy_eV_per_atom": -1.882, "structure_is_from": "the Materials Project"}], "energy_above_that_mixture_meV_per_atom": 49}, "structure": {"cell": {"a": 11.446, "b": 6.516, "c": 6.945, "beta": 124.82}, "sites": [["Tl", "2a", 0, 0, 0], ["Tl", "4i", 0.2502, 0, 0.7251], ["Bi", "2d", 0, 0.5, 0.5], ["F", "4i", 0.2813, 0, 0.1602], ["F", "8j", 0.08, 0.2576, 0.3658]], "relaxed_in": "r²SCAN", "before_relaxation": {"source": "a calculated one from the Alexandria database", "space_group": "C2/m", "cell": {"a": 11.696, "b": 6.789, "c": 6.925, "beta": 124.93}, "sites": [["Tl", "2a", 0, 0, 0], ["Tl", "4i", 0.2476, 0, 0.7201], ["Bi", "2d", 0, 0.5, 0.5], ["F", "4i", 0.2824, 0, 0.1556], ["F", "8j", 0.0756, 0.2647, 0.3592]]}}, "notes_on_the_results": {"notes": ["Through its 6 F, Tl1 shares edges with 2 Tl, and corners with 6 Tl (Tl–F–Tl 93 to 99°) and 6 Bi. Through its 5 F, Tl2 shares edges with 3 Tl and 1 Bi, and corners with 3 Tl (Tl–F–Tl 93 to 99°) and 3 Bi. Through its 6 F, Bi shares edges with 2 Tl, and corners with 12 Tl.", "Another structure of this formula, one from Alexandria in space group P2_1/c, lies 6 meV per atom below the crystal. That structure has a formation energy of −2.147 eV per atom and 21.1 Å³ per atom, and is listed with 20 atoms in its primitive cell. On its own mesh of k-points, that structure's gap is 3.5 eV in r²SCAN.", "No moments survive from a start with parallel spins.", "The band gap is indirect, from Γ to the zone-boundary point k = (0.5, 0.5, −0.5). The least direct gap lies at the zone-boundary point k = (0.5, 0.5, −0.5). Here k is in the reciprocal axes of the conventional cell."]}, "run_times": {"relaxation_and_ground_state": ["The learned potential PET-MAD, first guess at the structure, which DFT may not use (10 atoms): 12 s on 4 vCPUs (Intel Xeon).", "r²SCAN single point, 2 runs (10 atoms): 6 s (3×3×3 k-mesh) and 19 s (48 k-points, spin-polarised) on 4 vCPUs (Intel Xeon).", "r²SCAN relaxation (10 atoms, 48 k-points, 8 steps): 13 s on 4 vCPUs (Intel Xeon).", "r²SCAN relaxation (10 atoms, 192 k-points, 2 steps): 6 s on 16 vCPUs (Intel Xeon).", "r²SCAN single point with band energies (10 atoms, 48 k-points, bands at 110 k-points): 10 s on 16 vCPUs (Intel Xeon).", "r²SCAN single point with band energies (10 atoms, 48 k-points, bands at 31 k-points): 12 s on 4 vCPUs (Intel Xeon).", "r²SCAN+SOC single point with band energies, 2 runs (10 atoms, 3×3×3 k-mesh): 7 s (with a search for the band edges over many further k-points) and 8 s (bands at 11 k-points) on 16 vCPUs (Intel Xeon).", "Together these used 12 vCPU-minutes."]}}